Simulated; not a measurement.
{"material": "amorphous SiO₂/largely crystalline HfO₂ with an oxide layer of 75% Mo and 25% Pa", "family": "dipole layers between amorphous silica and largely crystalline hafnia", "design": {"dopant": "Pa", "codopant": "Mo", "share": 75}, "added_cations_1e14_per_cm2": {"Mo": 5.44, "Pa": 1.81}, "method": "Learned potentials made this structure. NEP89 quenched the two films, and PET-MAD relaxed them, and then, with every mass set to 25 u, melted the middle of the stack at 5000 K, held it at 3200 K for 4.5 ps, cooled it to 1400 K in 9 ps and then to 100 K, and relaxed it. r²SCAN at 500 eV (PAW, Γ point, dipole correction) then relaxed it for up to 12 steps, towards 0.12 eV/Å. Atoms tagged 0 stayed where the potentials put them, and those tagged 2 moved as one body. The undoped stacks' and crystalline oxides' values were calculated beforehand in the DFT code, with the same PAW files. A threshold shift is the vacuum step of a blank, which is the same stack with a layer of HfO₂, less this stack's.", "check_against_measurements": "This method missed its check: for six elements, differences between mean shifts were 0.32 V off, where 0.25 was allowed and predicting no change gives 0.44. That supports a large change's direction, and not its size. The other quantities are unchecked. No measured shift was compared for Mo. No measured shift was compared for Pa.", "limits": "There is no silicon channel, gate metal or fixed charge, and the layer was put at the interface by hand. The potentials have no explicit long-range electrostatics. PET-MAD's energies favour large dipoles more than r²SCAN's do, so it probably exaggerates differences between layers. The slab's free faces can set its gap. The melt's height is fixed by an assumed volume for each oxide, which the added thickness mostly repeats.", "note": "This is one small glass. Its step scatters from glass to glass by 0.6 to 1.2 V, depending on the layer, so only the mean of many is a prediction. A state's shares are as the DFT code divides it among the atoms, and another division would give other shares.", "zero_of_the_shifts": "The blank only adds HfO₂ to HfO₂, which should shift nothing, yet its vacuum step lies 0.26 ± 0.05 V from that of the stack with no layer, for an unknown cause. So the zero of these shifts is unsure by about that much, and those from the blank were mostly more negative than the measured ones. This layer's mean shift is negative from the blank and positive from the stack with no layer, so the calculation doesn't show which way it moves a threshold.", "threshold_shift_of_all_cells_V": {"mean": -0.238, "standard_error": 0.08, "cells": 124, "mean_from_the_stack_with_no_layer": 0.026}, "r2SCAN": {"vacuum_step_hafnia_less_silica_eV": 1.734, "slab_gap_eV": 1.55, "highest_filled_state_shares": {"O": 0.93, "Si": 0.0, "Hf": 0.06, "Mo": 0.0, "Pa": 0.01}, "lowest_empty_state_shares": {"O": 0.51, "Si": 0.49, "Hf": 0.0, "Mo": 0.01, "Pa": 0.0}, "threshold_shift_V": -3.556, "largest_force_left_eV_per_angstrom": 0.047, "dopants": {"Mo": {"effective_coordination_number": 3.91, "oxygen_bond_angstrom": 1.782, "share_of_its_oxygens_on_Si": 0.16, "share_of_its_oxygens_on_Hf": 0.44}, "Pa": {"effective_coordination_number": 5.61, "oxygen_bond_angstrom": 2.19, "share_of_its_oxygens_on_Si": 0.1, "share_of_its_oxygens_on_Hf": 0.4}}, "Si_O_Si_bridges": 44, "oxygens_on_one_Si": 7, "O_O_bonds": 0}, "structure_from_the_learned_potentials": {"cell_angstrom": [10.5, 10.5, 31.0], "elements": "O O Si O O O O O O Si Si Si Si O O Si O Si O O O Si Si O O Si O O Si O O O O Si O Si Si O O Si O O O O O O O O Si O O O Si O O O O Si Si Si Si O Si Si O O O O O Si O O Hf O O Hf O Hf Hf O O O Hf Hf O O Hf O Hf O Hf O O O Hf O Hf O O O O O Hf O O O O O O O O O O O O O O O O Hf O O Hf Hf O O O Hf O O Hf Hf O O O Hf O O Hf Hf O Hf Hf Hf O Mo O O O O Pa O O Pa O Mo O O O O O O O Mo Mo Mo O O O O O O O O Mo", "tags": "1100100101001000111011101110101010011110011010010110010101100001001110102121212121212111222222121111122122221112111121111112112222112222122121221111111111111111111111111111111", "positions_angstrom": [[0.111, 2.552, 12.91], [4.407, 8.779, 10.02], [0.344, 5.976, 6.391], [9.718, 9.804, 5.58], [3.004, 2.034, 8.804], [4.152, 6.838, 8.078], [7.251, 0.693, 5.464], [8.937, 4.198, 11.63], [0.529, 8.757, 7.698], [5.478, 9.612, 10.904], [0.458, 9.596, 9.07], [3.5, 6.407, 6.651], [7.093, 7.644, 12.521], [6.832, 5.11, 6.941], [0.654, 3.058, 8.123], [5.507, 4.121, 6.809], [6.677, 10.258, 9.967], [9.658, 8.254, 11.309], [7.928, 5.423, 9.38], [6.113, 8.684, 8.083], [1.172, 2.605, 10.545], [4.228, 2.878, 9.324], [8.473, 5.564, 10.917], [4.323, 5.068, 6.194], [0.402, 8.707, 12.185], [1.736, 9.461, 11.704], [8.396, 5.964, 19.779], [5.189, 3.599, 8.317], [1.327, 2.011, 9.088], [5.562, 2.706, 5.937], [3.182, 8.169, 15.318], [8.28, 10.356, 7.667], [9.588, 4.606, 14.199], [6.818, 10.139, 8.35], [4.544, 0.043, 5.547], [1.385, 2.133, 12.089], [4.186, 3.309, 12.469], [4.786, 0.332, 11.68], [9.642, 9.163, 9.935], [5.759, 1.071, 6.101], [3.595, 9.379, 7.698], [4.895, 5.761, 15.687], [4.513, 3.205, 10.813], [9.48, 6.137, 7.32], [2.639, 2.992, 12.629], [8.721, 3.647, 7.671], [3.735, 7.748, 5.689], [1.731, 9.282, 10.068], [0.486, 8.895, 6.064], [8.145, 2.418, 13.469], [9.66, 6.678, 10.901], [1.92, 6.02, 6.868], [4.563, 8.34, 8.502], [8.279, 2.441, 16.33], [1.916, 9.595, 5.619], [4.589, 4.818, 12.902], [0.292, 7.362, 5.494], [2.933, 9.287, 14.205], [5.147, 0.634, 13.277], [8.717, 0.44, 6.196], [3.476, 9.358, 6.07], [0.119, 4.393, 5.912], [10.071, 3.192, 6.906], [9.276, 3.467, 13.088], [9.642, 1.796, 6.194], [0.574, 0.648, 8.694], [2.891, 8.799, 12.621], [1.695, 0.565, 11.972], [5.075, 2.275, 13.274], [8.234, 5.179, 7.808], [8.398, 8.521, 12.274], [5.866, 0.78, 7.697], [6.621, 5.926, 24.01], [6.608, 5.805, 21.832], [4.872, 7.04, 23.719], [6.62, 7.201, 20.161], [6.62, 4.554, 25.482], [4.995, 4.466, 21.465], [1.374, 3.263, 25.11], [6.678, 8.44, 21.745], [3.123, 4.554, 25.48], [6.77, 0.508, 21.867], [8.372, 8.513, 25.106], [3.161, 1.414, 20.05], [1.375, 9.768, 23.523], [10.073, 5.678, 21.916], [8.347, 4.48, 21.337], [1.091, 1.905, 15.9], [3.121, 5.926, 24.007], [3.122, 9.804, 25.482], [10.122, 0.68, 24.006], [10.122, 4.556, 25.482], [3.122, 2.113, 25.536], [6.622, 7.363, 25.534], [1.331, 9.403, 21.316], [1.374, 4.518, 23.526], [7.744, 1.152, 14.949], [9.94, 3.195, 21.394], [1.69, 8.182, 19.344], [6.305, 4.151, 17.346], [4.849, 7.974, 19.898], [8.37, 4.518, 23.527], [8.372, 3.262, 25.109], [1.066, 5.453, 19.662], [10.122, 2.115, 25.534], [3.121, 7.362, 25.532], [4.872, 1.791, 23.719], [10.122, 7.366, 25.534], [9.324, 8.401, 17.762], [9.467, 5.338, 17.062], [3.616, 5.94, 17.792], [8.37, 9.768, 23.522], [8.582, 0.636, 19.85], [10.16, 0.36, 21.879], [6.894, 4.452, 14.563], [3.131, 0.484, 21.856], [8.372, 7.042, 23.718], [3.129, 5.226, 21.814], [6.674, 3.257, 21.838], [6.498, 1.811, 20.377], [4.89, 0.263, 19.963], [7.759, 3.33, 19.644], [10.404, 1.749, 20.059], [6.622, 0.677, 24.009], [3.68, 1.653, 17.957], [1.788, 2.803, 20.508], [10.121, 9.806, 25.475], [1.373, 8.513, 25.106], [4.872, 9.764, 23.525], [1.374, 1.794, 23.719], [8.396, 9.684, 21.39], [1.21, 4.51, 21.412], [4.873, 4.516, 23.524], [6.623, 2.113, 25.535], [6.623, 9.804, 25.481], [4.873, 8.51, 25.108], [4.642, 9.578, 17.336], [8.372, 1.794, 23.718], [3.122, 0.677, 24.01], [8.527, 3.675, 17.759], [1.372, 7.043, 23.717], [4.714, 9.312, 21.414], [10.121, 5.928, 24.01], [4.873, 3.262, 25.108], [1.411, 0.323, 19.818], [0.036, 5.696, 15.459], [4.016, 10.486, 14.216], [5.49, 5.358, 19.659], [6.602, 1.222, 18.35], [1.035, 6.913, 17.147], [10.343, 6.908, 19.058], [5.667, 1.376, 15.842], [1.656, 9.835, 17.073], [2.777, 8.04, 17.492], [9.888, 0.405, 17.649], [8.439, 9.928, 18.066], [4.65, 2.827, 20.362], [10.338, 7.212, 14.731], [10.154, 2.897, 18.519], [7.46, 10.039, 16.628], [6.592, 0.109, 13.636], [1.506, 10.028, 14.485], [6.396, 6.969, 17.808], [5.121, 0.772, 17.399], [5.73, 5.576, 14.206], [5.377, 5.566, 17.841], [7.621, 8.937, 19.516], [9.502, 0.176, 15.02], [10.029, 8.435, 20.897], [2.971, 8.425, 21.741], [7.225, 6.189, 11.779], [6.622, 7.208, 14.017], [5.877, 8.473, 11.94], [1.622, 5.136, 15.232], [0.587, 0.31, 15.91]]}, "structure_after_r2SCAN": {"cell_angstrom": [10.5, 10.5, 31.0], "elements": "O O Si O O O O O O Si Si Si Si O O Si O Si O O O Si Si O O Si O O Si O O O O Si O Si Si O O Si O O O O O O O O Si O O O Si O O O O Si Si Si Si O Si Si O O O O O Si O O Hf O O Hf O Hf Hf O O O Hf Hf O O Hf O Hf O Hf O O O Hf O Hf O O O O O Hf O O O O O O O O O O O O O O O O Hf O O Hf Hf O O O Hf O O Hf Hf O O O Hf O O Hf Hf O Hf Hf Hf O Mo O O O O Pa O O Pa O Mo O O O O O O O Mo Mo Mo O O O O O O O O Mo", "tags": "1100100101001000111011101110101010011110011010010110010101100001001110102121212121212111222222121111122122221112111121111112112222112222122121221111111111111111111111111111111", "positions_angstrom": [[0.106, 2.63, 12.945], [4.412, 8.8, 10.008], [0.344, 5.976, 6.391], [9.718, 9.804, 5.58], [2.99, 2.082, 8.844], [4.152, 6.838, 8.078], [7.251, 0.693, 5.464], [8.935, 4.261, 11.69], [0.529, 8.757, 7.698], [5.47, 9.642, 10.916], [0.458, 9.596, 9.07], [3.5, 6.407, 6.651], [7.074, 7.676, 12.527], [6.832, 5.11, 6.941], [0.654, 3.058, 8.123], [5.507, 4.121, 6.809], [6.681, 10.257, 9.96], [9.638, 8.284, 11.303], [7.951, 5.413, 9.378], [6.113, 8.684, 8.083], [1.108, 2.652, 10.549], [4.223, 2.92, 9.362], [8.47, 5.592, 10.934], [4.323, 5.068, 6.194], [0.381, 8.742, 12.17], [1.716, 9.506, 11.717], [8.43, 5.992, 19.817], [5.189, 3.599, 8.317], [1.311, 2.022, 9.118], [5.562, 2.706, 5.937], [3.164, 8.222, 15.319], [8.28, 10.356, 7.667], [9.595, 4.707, 14.265], [6.818, 10.139, 8.35], [4.544, 0.043, 5.547], [1.35, 2.186, 12.102], [4.175, 3.37, 12.502], [4.795, 0.38, 11.666], [9.63, 9.172, 9.908], [5.759, 1.071, 6.101], [3.595, 9.379, 7.698], [4.908, 5.806, 15.734], [4.505, 3.304, 10.83], [9.48, 6.137, 7.32], [2.631, 3.02, 12.609], [8.721, 3.647, 7.671], [3.735, 7.748, 5.689], [1.722, 9.289, 10.07], [0.486, 8.895, 6.064], [8.146, 2.504, 13.548], [9.65, 6.714, 10.88], [1.92, 6.02, 6.868], [4.563, 8.34, 8.502], [8.288, 2.517, 16.375], [1.916, 9.595, 5.619], [4.56, 4.875, 12.939], [0.292, 7.362, 5.494], [2.917, 9.351, 14.22], [5.167, 0.684, 13.279], [8.717, 0.44, 6.196], [3.476, 9.358, 6.07], [0.119, 4.393, 5.912], [10.071, 3.192, 6.906], [9.278, 3.555, 13.183], [9.642, 1.796, 6.194], [0.574, 0.648, 8.694], [2.878, 8.861, 12.621], [1.646, 0.616, 11.922], [5.071, 2.322, 13.272], [8.234, 5.179, 7.808], [8.373, 8.554, 12.249], [5.866, 0.78, 7.697], [6.651, 5.982, 24.06], [6.631, 5.863, 21.876], [4.902, 7.095, 23.77], [6.654, 7.254, 20.218], [6.65, 4.609, 25.533], [5.014, 4.531, 21.527], [1.404, 3.318, 25.161], [6.727, 8.502, 21.782], [3.153, 4.609, 25.531], [6.82, 0.568, 21.893], [8.403, 8.568, 25.156], [3.182, 1.484, 20.099], [1.405, 9.824, 23.574], [10.098, 5.741, 21.953], [8.376, 4.53, 21.403], [1.119, 1.967, 15.927], [3.151, 5.982, 24.058], [3.152, 9.859, 25.532], [10.152, 0.735, 24.056], [10.152, 4.612, 25.533], [3.153, 2.168, 25.587], [6.653, 7.418, 25.585], [1.379, 9.489, 21.382], [1.404, 4.573, 23.577], [7.733, 1.221, 15.032], [9.972, 3.26, 21.446], [1.676, 8.228, 19.339], [6.312, 4.202, 17.385], [4.9, 8.034, 19.948], [8.401, 4.573, 23.578], [8.403, 3.318, 25.16], [1.035, 5.492, 19.692], [10.152, 2.17, 25.585], [3.152, 7.418, 25.583], [4.902, 1.847, 23.77], [10.152, 7.421, 25.584], [9.396, 8.462, 17.734], [9.495, 5.4, 17.118], [3.657, 6.062, 17.812], [8.401, 9.823, 23.572], [8.661, 0.636, 19.855], [10.192, 0.426, 21.921], [6.871, 4.478, 14.604], [3.151, 0.54, 21.893], [8.402, 7.098, 23.769], [3.154, 5.289, 21.859], [6.694, 3.315, 21.891], [6.505, 1.886, 20.434], [4.914, 0.324, 19.999], [7.796, 3.358, 19.701], [10.439, 1.814, 20.124], [6.652, 0.732, 24.06], [3.732, 1.706, 18.0], [1.81, 2.866, 20.557], [10.152, 9.861, 25.526], [1.404, 8.568, 25.157], [4.902, 9.82, 23.576], [1.404, 1.85, 23.77], [8.44, 9.736, 21.442], [1.24, 4.575, 21.461], [4.903, 4.571, 23.575], [6.653, 2.168, 25.586], [6.653, 9.859, 25.532], [4.903, 8.566, 25.159], [4.616, 9.607, 17.371], [8.402, 1.849, 23.769], [3.152, 0.733, 24.061], [8.561, 3.735, 17.825], [1.402, 7.098, 23.768], [4.752, 9.376, 21.463], [10.151, 5.984, 24.061], [4.903, 3.317, 25.158], [1.448, 0.383, 19.851], [0.078, 5.813, 15.543], [4.031, 10.527, 14.195], [5.516, 5.398, 19.703], [6.637, 1.259, 18.402], [1.053, 6.964, 17.182], [10.33, 6.978, 19.153], [5.667, 1.394, 15.892], [1.662, 9.871, 17.024], [2.774, 8.093, 17.52], [9.909, 0.475, 17.628], [8.5, 9.96, 18.095], [4.66, 2.886, 20.439], [10.358, 7.314, 14.787], [10.173, 2.93, 18.554], [7.496, 10.073, 16.666], [6.621, 0.185, 13.623], [1.502, 10.119, 14.449], [6.458, 7.009, 17.831], [5.153, 0.794, 17.469], [5.718, 5.616, 14.255], [5.416, 5.629, 17.901], [7.727, 8.927, 19.546], [9.504, 0.258, 15.013], [10.085, 8.491, 20.956], [3.009, 8.488, 21.754], [7.202, 6.247, 11.731], [6.643, 7.232, 14.02], [5.851, 8.497, 11.947], [1.638, 5.231, 15.227], [0.586, 0.381, 15.917]]}, "run_times": ["melt and quench of 2 cells with the learned potential PET-MAD, 64 runs (175 atoms): 2,319 to 5,600 s each on 4 vCPUs (AMD EPYC, Intel Xeon).", "r²SCAN relaxation, 127 runs (175 atoms): 278 to 2,631 s each on 16 vCPUs (AMD EPYC, Intel Xeon).", "HSE06 single point, 4 runs (175 atoms): 526 to 1,227 s each on 16 vCPUs (AMD EPYC, Intel Xeon)."]}